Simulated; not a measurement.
{"film": "amorphous In–Ga–Zn oxide (In:Ga:Zn = 2:2:1)", "defect": "one added H", "method": "Plane-wave PAW DFT in VASP 6.6.1, with the potentials In_d, Ga_d_GW, Zn, O and H, at 450 eV, in a periodic amorphous cell of about 72 metal atoms, made self-consistent at the one k-point (¼, ¼, ¼). Each run begins with a rough one in PBEsol, which in a charged cell gives a BRMIX warning, as it starts from neutral atoms. Every run is a single point at a structure that r²SCAN relaxed in our DFT code, in a cell that a learned potential had quenched. A defect's structure is a minimum from a search about one site. It needn't be the lowest there, nor its charge the stable one. The cell has one defect for about 100 O, and a uniform background cancels any charge. Its O are matched to the perfect film's by the least movement, which also names any vacant site, and a distance from the defect is from the nearest of that site and its H. r²SCAN and LAK are meta-GGAs, and HSE06 is a screened hybrid. A quadrupole coupling, as NMR sees it, is C_Q = eQV_zz/h, where V_zz is the largest principal value in size of the electric field gradient at the nucleus, with the atoms at rest and no spin. η is that tensor's asymmetry, from 0 to 1, and near 1 the sign of C_Q means little. Q is 2.85783 for ²H, −25.58 for ¹⁷O, 772 for ¹¹⁵In, 107 for ⁷¹Ga and 122 for ⁶⁷Zn, in mb (Pyykkö, Mol. Phys. 116, 1328, 2018), the last good to 8%. The cores are frozen, so their polarisation is left out. The atoms described are any H, any hydroxyl's O, the nearest metal to any H on metal and, where electrons are trapped, the nearby metal or pair of metals whose spheres gain most s electrons in r²SCAN. Beside an H, those must also match the metals that hold the electrons in our DFT code. If that leaves no O or no metal, the most changed one is added, which is that within 4 Å whose 1s level the defect moves most, up or down. In, Ga and Zn count as bonded to O within 2.65, 2.35 and 2.5 Å, and to H within 2.45, 2.2 and 2.25, and H to O within 1.3.", "film's_making": "The film is modelled by 8 cubic, periodic and stoichiometric cells of 168 atoms, with no surface and no hydrogen of their own. A learned potential cooled each from a melt, at 10 K/ps from 1,900 to 700 K, at no pressure. r²SCAN relaxed the cells to zero pressure, though a cube keeps a shear stress of about 1 GPa, and aged them: it put a vacancy (neutral, and +2) or a proton at each O, or a hydride beside each metal atom, relaxed, undid that and relaxed again, and kept any form that was over 0.04 eV lower with no O–O or metal–metal bond. A wider search can still find lower ones. A sputtered or ALD film isn't made so, and its structure may differ.", "known_errors": "Against PySCF's r²SCAN with all electrons in 11 small molecules, the gradients at In, Ga and Zn were on average 10 to 12% too small with the usual potentials, and 2 to 4% with semicore ones, which free the next s and p shells. With either they were about 4% too small at O, and 3% too large at H. In four cells of amorphous InGaZnO₄, semicore potentials raised In's by 10%, Ga's by 9% and Zn's by 4%. No value here is corrected for that. In five defects' cells with the usual potentials, a cutoff of 600 eV or four k-points moved an element's in r²SCAN by under 1% on average. No larger cell was tried, and no second code has repeated a film.", "lab_check": "Against seven measured couplings of Zn, Ga and O in crystalline oxides and hydroxides, r²SCAN's median miss was 20%, which misses our bar of 15%, LAK's 20% and HSE06's 18%. r²SCAN's were 20 to 26% too small at three Ga, 43% at the one Zn, and up to 17% too large at three O. With semicore potentials, which we tried afterwards, its median miss was 18%. We found none at In or H, or in a film.", "series": "Quadrupole couplings: added H atoms in amorphous In–Ga–Zn oxide (In:Ga:Zn = 2:2:1)", "cell": {"name": "cell 2, site 139", "atoms_with_no_defect": "In28 Ga28 Zn14 O98", "side_Å": 12.9, "film's_density_g/cm³": 5.88}, "charge": "−1", "hydrogen_is": "a hydroxyl", "atoms_within_4_Å_of_the_defect_or_described_below,_by_their_numbers_in_this_cell,_xyz_in_Å": "H 168: 0.00 0.00 0.00; O 139: -0.07 0.85 -0.52; O 99: 0.31 -1.10 1.15; Ga 38: 1.47 1.83 0.10; O 131: 0.63 -1.53 -1.71; In 7: -0.59 -0.02 -2.46; In 2: -1.47 -0.70 2.21; O 111: 2.78 0.44 -0.16; In 27: 2.10 -0.25 1.94; O 75: 1.42 1.78 1.93; O 92: -2.72 0.84 1.35; Zn 67: -0.06 -2.98 1.24; O 151: -2.49 -0.97 -1.89; In 15: 2.63 -0.96 -1.74; O 160: -2.09 -2.48 0.83; O 166: 0.99 3.22 -1.03; Ga 41: -2.40 -2.60 -1.07; Ga 32: -2.58 2.56 0.85; O 88: -0.96 3.48 1.34; O 89: -1.43 1.73 -3.23; O 86: -2.12 3.24 -0.84; Ga 34: -1.11 0.57 4.51", "about_this_form": ["Its H is bonded as at charge +1, and metals nearby trap the two further electrons. Except in Ga-rich films with no In, such forms nearly always lie over their site's form at +1 in HSE06, even with the Fermi level at the conduction edge."], "nuclei": [{"nucleus": "²H of atom 168", "is": "a hydroxyl's H", "neighbours_(and_how_many_O_each_metal_has)": "nearest O at 1.001 and 1.62 Å; its O has Ga at 1.93 Å (5 O), In at 2.19 Å (6 O)", "C_Q_MHz": {"r²SCAN": 0.185, "LAK": 0.182, "HSE06": 0.186}, "η": {"r²SCAN": 0.11, "LAK": 0.12, "HSE06": 0.11}}, {"nucleus": "¹⁷O of atom 139", "is": "a hydroxyl's O", "neighbours_(and_how_many_O_each_metal_has)": "Ga at 1.93 Å (5 O), In at 2.19 Å (6 O); H at 1.001 Å", "from_the_defect_Å": 1.0, "in_the_perfect_film": "Ga at 1.86 Å (4 O), In at 2.11 Å (5 O), In at 2.16 Å (6 O)", "moved_from_there_Å": 0.32, "in_the_perfect_film_in_r²SCAN": {"C_Q_MHz": 4.43, "η": 0.67}, "C_Q_MHz": {"r²SCAN": 5.18, "LAK": 5.07, "HSE06": 5.33}, "η": {"r²SCAN": 0.43, "LAK": 0.57, "HSE06": 0.4}}, {"nucleus": "¹¹⁵In of atom 2", "is": "a metal with a share of the trapped electrons", "neighbours": "O at 2.11, 2.16 and 2.34 Å; nearest metal Ga at 2.65 Å", "from_the_defect_Å": 2.75, "in_the_perfect_film": "O at 2.05, 2.10, 2.11, 2.22 and 2.24 Å; nearest metal Zn at 2.97 Å", "moved_from_there_Å": 1.73, "s_electrons_gained_in_r²SCAN": 0.14, "in_the_perfect_film_in_r²SCAN": {"C_Q_MHz": -154, "η": 0.93}, "C_Q_MHz": {"r²SCAN": 333, "LAK": 335, "HSE06": 352}, "η": {"r²SCAN": 0.93, "LAK": 0.95, "HSE06": 0.95}}, {"nucleus": "⁷¹Ga of atom 34", "is": "a metal with a share of the trapped electrons", "neighbours": "O at 1.87, 1.89 and 1.94 Å; nearest metal In at 2.65 Å", "from_the_defect_Å": 4.68, "in_the_perfect_film": "O at 1.83, 1.86, 1.91 and 1.93 Å; nearest metal In at 3.05 Å", "moved_from_there_Å": 0.42, "s_electrons_gained_in_r²SCAN": 0.09, "in_the_perfect_film_in_r²SCAN": {"C_Q_MHz": 16.9, "η": 0.49}, "C_Q_MHz": {"r²SCAN": -16.5, "LAK": -18.2, "HSE06": -17.1}, "η": {"r²SCAN": 0.76, "LAK": 0.69, "HSE06": 0.76}}], "other_atoms_within_4_Å": {"columns": "the atom (and its neighbours), its distance from the defect in Å, C_Q in MHz in the perfect film in r²SCAN, the same here in r²SCAN, LAK and HSE06, and η here in r²SCAN", "rows": ["O 99 (In2Zn) 1.62 5.91 4.16 4.00 4.27 0.27", "Ga 38 (5 O, was 4 O) 2.35 -16.1 -19.0 -19.2 -19.8 0.53", "O 131 (In3) 2.38 5.61 5.92 5.54 6.17 0.12", "In 7 (6 O) 2.53 -243 -255 -255 -268 0.22", "O 111 (In2Ga2) 2.82 2.81 -2.38 -2.25 -2.52 0.83", "In 27 (6 O) 2.87 250 152 150 159 0.70", "O 75 (InGaZn) 2.99 4.80 3.96 3.76 4.06 0.49", "O 92 (InGaZn) 3.15 -5.14 -5.94 -5.61 -6.19 0.81", "Zn 67 (4 O) 3.22 23.0 25.0 25.6 25.7 0.62", "O 151 (In2GaZn) 3.28 -2.21 3.57 3.34 3.71 0.81", "In 15 (4 O) 3.30 -294 -322 -319 -341 0.54", "O 160 (In2GaZn) 3.35 -3.22 3.13 2.99 3.30 0.47", "O 166 (Ga3) 3.52 5.90 5.71 5.29 5.93 0.59", "Ga 41 (4 O, was 5 O) 3.69 13.5 -17.4 -17.4 -18.1 0.53", "Ga 32 (4 O) 3.73 21.0 22.6 22.8 23.6 0.92", "O 88 (Ga3) 3.85 5.85 5.78 5.42 5.97 0.32", "O 89 (In2Ga) 3.93 4.32 4.59 4.29 4.77 0.52", "O 86 (Ga3) 3.96 5.19 5.12 4.75 5.32 0.18"]}, "run_times": ["r²SCAN ground state, with core levels and field gradients, in VASP, 2 runs (168 to 169 atoms): 580 to 610 s each on 16 vCPUs (Intel Xeon).", "LAK ground state, with core levels and field gradients, in VASP (169 atoms): 588 s on 16 vCPUs (AMD EPYC).", "HSE06 ground state, with core levels and field gradients, in VASP (169 atoms): 3,850 s on 16 vCPUs (AMD EPYC)."]}